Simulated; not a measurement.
{"formula": "BaBi2S4", "space_group": "Cmcm", "property": "refractive index and optical absorption", "method": {"name": "r²SCAN+rVV10 by independent particles, moved to HSE06's gap, without excitons, local fields, phonons or spin–orbit coupling", "program": "dft", "known_error": "In our test on PbTe, whose gap spin–orbit coupling nearly closes, this method falsely made it a solar cell of 28% efficiency."}, "notes": ["If p, d or f levels of Bi form a band edge, spin–orbit coupling mixes them, which can brighten a weak or forbidden transition, though not one that parity forbids, and can shrink the spread between polarisations.", "The onsets share the error of HSE06's gap. In our tests on 56 compounds of Tl, Pb or Bi, HSE06 without spin–orbit coupling missed the measured gap by 0.5 eV on average, and was usually too wide.", "Coordinates of k are in the reciprocal axes of the conventional cell.", "The remaining notes are on the crystal's structure and ground state.", "The ground state's two gaps alone don't show whether spin–orbit coupling has inverted the bands.", "Without spin–orbit coupling, the gap in r²SCAN+rVV10 of a compound of Pb, Bi or Po can be far wider than the real one, as it is in PbTe and Bi₂Te₃.", "With spin–orbit coupling a gap in r²SCAN+rVV10 is usually too narrow, unless the bands are inverted, so it needn't be nearer the real one than the gap without."], "caution": "Some of these results are doubtful; see the notes after them.", "structure": {"cell": {"a": 4.101, "b": 13.447, "c": 13.808}, "sites": [["Ba", "4c", 0, 0.112, 0.25], ["Bi", "8f", 0, 0.3659, 0.0696], ["S", "4a", 0, 0, 0], ["S", "4c", 0, 0.4428, 0.25], ["S", "8f", 0, 0.2674, 0.6142]], "relaxed_in": "r²SCAN+rVV10", "starting_structure": "a calculated one from the Alexandria database"}, "values": {"refractive_index_at_long_wavelengths": 3.16, "electronic_permittivity": 9.99, "refractive_index_at_589_nm": 3.76, "refractive_index_at_589_nm_by_polarisation": {"along a": 4.17, "along b": 3.55, "along c": 3.53}, "birefringence_at_long_wavelengths": 0.234, "birefringence_at_589_nm": 0.64, "abbe_number": null, "onset_of_direct_absorption_at_1_per_μm_eV": 1.69, "onset_above_band_gap_eV": 0.23, "onset_of_direct_absorption_at_10_per_μm_eV": 2.49, "direct_absorption_at_589_nm_per_μm": 3.8, "efficiency_of_an_ideal_solar_cell_0.5_μm_thick_by_direct_absorption_percent": 25.7}, "ground_state": {"method": "r²SCAN+rVV10", "program": "dft", "energy_above_hull_meV_per_atom": 32, "magnetic_order": "none"}, "notes_on_the_results": {"notes": ["Spin–orbit coupling takes much of HSE06's gap, so this spectrum, which lacks it, may be far from the real one.", "Every transition is moved up by 0.29 eV, which makes the least direct gap 1.46 eV, as in HSE06. That is also its band gap.", "The transition across r²SCAN+rVV10's least direct gap, at the zone-boundary point k = (0, 1, 0), is weak: its Kane energy 2|p|²/m is 0.70 eV, as a mean over polarisations (0.00 along a, 2.1 along b and 0.00 along c). The first transition at that point whose mean Kane energy is 1 eV or more lies 0.84 eV higher.", "Some polarisation reaches 1 per μm at 1.53 eV, and at 1.86 eV all of them do, a spread of 0.33 eV. By axis, it is first reached at 1.86 eV along a, 1.53 eV along b and 1.69 eV along c.", "Up to 8 eV, the mean ε₂, smoothed by 0.1 eV, has a peak of 22 at 3.8 eV.", "Light of 589 nm lies above the direct gap, so the index there is the real part of a complex one, which we haven't tested and which can change fast with the wavelength. The mean index rises by 0.5441 from 656 to 486 nm, for an Abbe number of 5.1, which doesn't count, since the crystal absorbs at or near those wavelengths.", "Sunlight (AM1.5G) offers 30.5 mA/cm² above the band gap of 1.46 eV, of which a film 500 nm thick on a mirror, with no reflection at its front, absorbs 24.2. With only the radiative loss of a perfect absorber with that gap, a film's efficiency would be 25.7%.", "Spin–orbit coupling, which is left out, narrows the least direct gap by 0.74 eV, and may move the onsets by as much. The absorption at 589 nm could then be much stronger. A solar cell's efficiency could be far from this one.", "The remaining notes are on the crystal's structure and ground state.", "The crystal lies 32 meV per atom above another structure of this formula, one from the Materials Project in space group P-6."]}, "run_times": {"this_property": ["HSE06 single point with band energies (14 atoms, 40 k-points, bands at 5 k-points): 22 s on 16 vCPUs (AMD EPYC).", "r²SCAN+rVV10 single point with independent-particle optics (14 atoms, 48 k-points, 24-point k-mesh for the optics, 143 bands, k·p interpolation between the k-points): 82 s on 4 vCPUs (AMD EPYC).", "r²SCAN+rVV10 single point with independent-particle optics (14 atoms, 48 k-points, 1 k-point for the optics, 32 empty bands): 35 s on 4 vCPUs (AMD EPYC).", "Together these used 14 vCPU-minutes."]}}